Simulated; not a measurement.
{"formula": "K2AuVS4", "space_group": "Fddd", "property": "electric field gradients and quadrupole couplings", "method": {"name": "r²SCAN+rVV10", "program": "dft", "known_error": "These runs use's own PAW data, which differ from the ground state's."}, "notes": ["The gradients are for atoms at rest. Vzz is the tensor's principal value of largest size. A coupling is the size of eQVzz/h, for the isotope's tabulated quadrupole moment Q (Stone, IAEA, INDC(NDS)-0833, 2021).", "Spin–orbit coupling is left out, which can move the gradients at and beside Au. In our tests it moved some heavy elements' by next to nothing, and Bi's in Bi₂Se₃ by over half."], "caution": "Some of these results are doubtful; see the notes after them.", "values": {"sites": {"K": {"Vzz_1e21_V_per_m2": -1.54, "asymmetry": 0.84, "isotope": "39K", "quadrupole_coupling_size_MHz": 2.25, "highest_NQR_line_MHz": 1.25}, "Au": {"Vzz_1e21_V_per_m2": -15.5, "asymmetry": 0.15, "Vzz_axis": "along a", "isotope": "197Au", "quadrupole_coupling_size_MHz": 204, "highest_NQR_line_MHz": 103}, "V": {"Vzz_1e21_V_per_m2": 0.195, "asymmetry": 0.54, "isotope": "51V", "quadrupole_coupling_size_MHz": 0.246, "highest_NQR_line_MHz": 0.051}, "S": {"Vzz_1e21_V_per_m2": 7.73, "asymmetry": 0.64, "isotope": "33S", "quadrupole_coupling_size_MHz": 13.0, "highest_NQR_line_MHz": 6.92}}}, "structure": {"origin_choice": 2, "cell": {"a": 5.604, "b": 12.783, "c": 22.672}, "sites": [["K", "16g", 0.125, 0.125, 0.3037], ["Au", "8a", 0.125, 0.125, 0.125], ["V", "8b", 0.125, 0.125, 0.625], ["S", "32h", 0.0855, 0.2726, 0.8181]], "relaxed_in": "r²SCAN+rVV10", "starting_structure": "a calculated one from the Alexandria database"}, "ground_state": {"method": "r²SCAN+rVV10", "program": "dft", "energy_above_hull_meV_per_atom": 58, "magnetic_order": "none"}, "notes_on_the_results": {"notes": ["By Löwdin's projections in the DFT code, Au's d orbitals hold 9.63 electrons, and dxy + dx²−y² − (dxz + dyz)/2 − dz² is +0.06, with z along the axis of Vzz. These counts move charge from anions to cations, so they compare only between sites with like neighbours, and to about 0.03 electron. A positive imbalance makes Vzz more positive, but uneven p orbitals, which aren't counted, often outweigh it.", "The gradient at Au is less sure than the known error says. Those of linear gold(I) were 11 to 38% too small, and those of square-planar gold(III) up to 1.9 mm/s off, most of all where the measured one is near zero.", "Where the asymmetry is near 1, Vzz's sign and axis say little.", "The remaining notes are on the crystal's structure and ground state.", "At its size, the gap in r²SCAN+rVV10 is typically 20 to 40% too narrow, by our tests, and can be under half the real one."]}, "run_times": {"this_property": ["r²SCAN+rVV10 single point with electric field gradients (16 atoms, 120 k-points): 22 s on 4 vCPUs (Intel Xeon).", "r²SCAN+rVV10 single point (16 atoms, 120 k-points): 22 s on 16 vCPUs (Intel Xeon).", "Together these used 7.3 vCPU-minutes."]}}